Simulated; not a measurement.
{"formula": "MgWPd6", "space_group": "P4/mmm", "property": "Bader charges", "method": {"name": "r²SCAN, with Bader's analysis of the density", "program": "our DFT code", "known_error": "In our tests on over 100 crystals, our DFT code's and VASP's mean charges of an element differed by 0.01 e in the median, and by about 0.3 e at most, in perchlorates, where our DFT code's match a calculation with all the electrons."}, "notes": ["Sites are numbered by element in the order of the structure's list, and are given only where an element's atoms differ by 0.05 e or more.", "A Bader charge is not an oxidation state: in a salt it's usually smaller, and in an alloy it also counts how the atoms share the space.", "Our own script averages the atoms' charges, and gives any maximum of the density on a bond between two like atoms of a non-metal or metalloid to those atoms.", "Electrons between the atoms, as in an electride, count as an atom's unless the density has a maximum there.", "The values leave out spin–orbit coupling."], "caution": "The crystal's structure or ground state is in some doubt; see the notes after the results.", "structure": {"cell": {"a": 3.908, "c": 7.853}, "sites": [["Mg", "1a", 0, 0, 0], ["W", "1b", 0, 0, 0.5], ["Pd", "1c", 0.5, 0.5, 0], ["Pd", "1d", 0.5, 0.5, 0.5], ["Pd", "4i", 0, 0.5, 0.2606]], "relaxed_in": "r²SCAN", "starting_structure": "a calculated one from the Alexandria database"}, "values": {"mean_charges_e": {"Mg": 1.6, "W": 1.17, "Pd": -0.46}, "charges_of_unlike_sites_e": {"Pd1": -0.65, "Pd2": -0.31, "Pd3": -0.45}, "mean_basin_volumes_Å3": {"Mg": 5.5, "W": 13.7, "Pd": 16.8}}, "ground_state": {"method": "r²SCAN", "program": "our DFT code", "energy_above_hull_meV_per_atom": 13, "magnetic_order": "none"}, "notes_on_the_results": {"notes": ["The remaining notes are on the crystal's structure and ground state.", "The crystal lies 13 meV per atom above another structure of this formula, one built by analogy with a form of MgPd₆Sb, in space group P4/mmm too but with its atoms arranged differently."]}, "run_times": {"this_property": ["Our DFT code, r²SCAN single point with Bader charges (8 atoms, 810 k-points): 21 s on 4 vCPUs (AMD EPYC)."]}}